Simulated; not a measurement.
{"layers_of": "N(CH3)2", "formula": "C2H6N", "series": "Only the coverage changes.", "face": "CsCl-type RuSi(110)", "about": "Part of a network of reactions for the thermal atomic layer deposition of RuSi on itself. The slab was cut from the crystal at rev-vdW-DF2's lattice (a = 2.931 Å), and is 6.3 Å thick, with its lowest 50% of atoms held and Ru and Si outermost. In rev-vdW-DF2 it had the lowest surface energy of 8 endings of 5 low-index faces that aren't polar, each in its smallest cell, at chemical potentials midway between those of the film's equilibria with its two neighbouring solids. In rev-vdW-DF2's tests of this slab with Cl, CO and an adatom, a finer k-mesh than the energies' moved an energy of adsorption by up to 0.03 eV (1.5%), a wider cell (where the site was the same) by 0.02 eV (1.1%), and more held layers by 0.04 eV (2.2%), where the percentages are of those energies' mean size. The film is taken to be this form of the crystal, though it may grow in another, or be amorphous.", "method": "Plane-wave PAW DFT in our DFT code. rev-vdW-DF2 made the structures and vibrations, from starts that learned potentials proposed, and r²SCAN+rVV10, optB88-vdW and RPBE are single points on those structures. optB88-vdW is close kin to rev-vdW-DF2, so their agreement shows little. RPBE has no dispersion, so it binds large fragments too weakly, to the slab and to each other. A star marks what is adsorbed. Energies are electronic, with no zero-point energy unless they say so. PET-MAD ran with D3 dispersion. The slab is Ru32Si32, with its lowest 32 atoms held, in a cell of 0.97 nm² by 25 Å, with a dipole correction. Its k-mesh is 2×2 shifted for structures and 3×3 for energies, which are extrapolated from a Gaussian smearing of 0.2 eV. Each energy had a search for lower electronic states. rev-vdW-DF2's also tested for a magnet, and the other methods have spin only where it found one. Each layer is the lowest that was found with every copy whole and touching the slab, and with no atom of the slab over about 1.8 Å from its site. It has to repeat with the cell, so an order that doesn't fit is missed. Copies may not come within bonding distance, of about 1.25 single bonds, except by metal, Si or B atoms, or as bare P. Nothing here tests a layer against breaking up, or against a compound of the film.", "known_errors": ["Against 9 binding energies of H, O and small molecules on Ru, Rh and Ir, derived from measurements, the mean absolute error was 0.33 eV (29% of the mean size) in rev-vdW-DF2, 0.49 (43%) in r²SCAN+rVV10, 0.33 (29%) in optB88-vdW and 0.29 (25%) in RPBE. In rev-vdW-DF2, all of them were too strong. RPBE's error is mostly that of NH₃ and two alkanes, which it binds too weakly or not at all. In rev-vdW-DF2, 7 differences between them of over 0.2 eV (0.61 on average) were 25% off, and 100% had the right sign. So rev-vdW-DF2 missed our pass mark (0.2 eV and 25%, with differences under 50% off and 85% right in sign). Trends between faces are barely tested. No measured case had a halogen, a precursor or a large ligand, or was on Mo or a compound.", "Against the 7 densest layers seen in vacuum on Ru and Rh, the mean absolute error was 0.10 of a layer (17% of the mean size) in rev-vdW-DF2, 0.14 (23%) in r²SCAN+rVV10, 0.10 (17%) in optB88-vdW and 0.08 (14%) in RPBE. Ours end where one more molecule binds by under 30 kT, partly at assumed temperatures, and Cl's and Br's were 56% and 31% too dense in rev-vdW-DF2, though slow sticking may limit the measured ones. Against 2 measured falls of binding with coverage on Ru, the mean absolute error was 0.18 eV (41% of the mean size) in rev-vdW-DF2, 0.15 (34%) in r²SCAN+rVV10, 0.18 (40%) in optB88-vdW and 0.07 (16%) in RPBE. So rev-vdW-DF2 met our pass mark (20% in the layers, and 0.2 eV and 50% in the falls). No measured case was of a large ligand, or on Mo or a compound.", "For 42 random fragments and faces, a search twice as long from another seed differed by 0.010 eV a copy on average over 216 counts (4% of their mean change with coverage), and 0.24 at worst, where no atom of the slab had moved by over 0.8 Å. Where one had, it was 0.037 eV a copy on average over 69 counts (11% of their mean change with coverage), and 0.23 at worst.", "In 54 random cases with no spin in the narrower cells, VASP's r²SCAN+rVV10 gave the changes in a copy's mean energy with coverage within 0.011 eV of this program's on average (2.4% of their mean size), and 0.05 eV at worst."], "search": "At each count the learned potential PET-MAD began 48 to 96 relaxations, of ordered and random arrangements and of changes to the lowest. Another learned potential also ranked the lowest, with short anneals. DFT relaxed up to 6 of each count, and a lower one may exist.", "reaction": "2 CH4(g) + NH3(g) → N(CH3)2* + 2.5 H2(g)", "how_to_read": "A further copy's energy is the mean for those added since the row before. Structures have z from the clean slab's highest atom, and leave out H. Distances between copies leave out H.", "clean_face_in_rev-vdW-DF2": {"sides_Å": [[10.15, 0.0], [-3.38, 9.57]], "repeats_of_its_smallest_cell": 8, "work_function_eV": 5.14, "highest_atoms_Å": "Si 6.77 5.98 -2.09; Si 1.69 5.98 -2.09; Si 5.08 3.59 -2.09; Si 8.46 1.20 -2.09; Si 0.00 3.59 -2.09; Si 3.38 1.20 -2.09; Si 3.38 8.38 -2.09; Si -1.69 8.37 -2.09; Ru 4.23 5.98 -2.18; Ru -0.85 5.98 -2.18; Ru 2.54 3.59 -2.18; Ru 5.92 1.20 -2.18; Ru 7.61 3.59 -2.18; Ru 0.85 1.20 -2.18; Ru 0.85 8.37 -2.18; Ru 5.92 8.37 -2.18; Si 5.08 7.18 0.00; Si 0.00 7.18 0.00; Si 3.39 4.79 0.00; Si 6.77 2.39 0.00; Si -1.69 4.79 0.00; Si 1.69 2.39 0.00; Si 5.08 0.00 0.00; Si 0.00 0.00 0.00; Ru 5.92 4.79 -0.15; Ru 0.85 4.79 -0.15; Ru 4.23 2.39 -0.15; Ru 7.62 0.00 -0.15; Ru -0.85 2.39 -0.15; Ru 2.54 0.00 -0.15; Ru 2.54 7.18 -0.15; Ru -2.54 7.18 -0.15"}, "layers": [{"copies": 1, "per_nm²": 1.0, "each_further_copy_eV": {"rev-vdW-DF2": 1.49, "r²SCAN+rVV10": 1.71, "optB88-vdW": 1.39, "RPBE": 2.69, "range": "1.30 eV, 71% of their mean size (0.32 eV without RPBE)", "signs": "agree"}, "in_rev-vdW-DF2": {"copies_by_their_bonds": {"N to 1 Ru and 1 Si": 1}, "bonds_to_the_slab_Å": {"N–Ru": "2.34", "N–Si": "1.86"}, "mean_bader_charge_e": -0.61, "work_function_eV": 4.32, "largest_move_of_a_slab_atom_Å": 0.43, "structure_Å": "C 5.54 3.63 2.66; N 5.59 2.38 1.88; C 5.42 1.26 2.82"}}, {"copies": 2, "per_nm²": 2.1, "each_further_copy_eV": {"rev-vdW-DF2": 1.41, "r²SCAN+rVV10": 1.62, "optB88-vdW": 1.29, "RPBE": 2.7, "range": "1.41 eV, 80% of their mean size (0.33 eV without RPBE)", "signs": "agree"}, "mean_of_all_copies_eV": {"rev-vdW-DF2": 1.45, "r²SCAN+rVV10": 1.67, "optB88-vdW": 1.34, "RPBE": 2.69}, "in_rev-vdW-DF2": {"copies_by_their_bonds": {"N to 1 Ru and 1 Si": 2}, "bonds_to_the_slab_Å": {"N–Ru": "2.33", "N–Si": "1.87"}, "to_the_nearest_other_copy_Å": "3.98", "mean_bader_charge_e": -0.63, "work_function_eV": 3.74, "largest_move_of_a_slab_atom_Å": 0.45, "structure_Å": "C 7.24 6.05 2.64; N 7.23 4.79 1.87; C 7.01 3.69 2.82; C 3.86 1.26 2.64; N 3.85 0.00 1.87; C 3.63 -1.10 2.82"}}, {"copies": 3, "per_nm²": 3.1, "each_further_copy_eV": {"rev-vdW-DF2": 1.71, "r²SCAN+rVV10": 1.91, "optB88-vdW": 1.64, "RPBE": 3.17, "range": "1.53 eV, 73% of their mean size (0.27 eV without RPBE)", "signs": "agree"}, "mean_of_all_copies_eV": {"rev-vdW-DF2": 1.54, "r²SCAN+rVV10": 1.75, "optB88-vdW": 1.44, "RPBE": 2.85}, "in_rev-vdW-DF2": {"copies_by_their_bonds": {"N to 1 Ru and 1 Si": 3}, "bonds_to_the_slab_Å": {"N–Ru": "2.31 to 2.34", "N–Si": "1.87 to 1.90"}, "to_the_nearest_other_copy_Å": "3.42 to 3.50", "mean_bader_charge_e": -0.64, "work_function_eV": 3.39, "largest_move_of_a_slab_atom_Å": 0.39, "structure_Å": "C 0.24 3.01 2.67; N 1.34 3.50 1.83; C 2.31 4.14 2.74; C 7.34 6.03 2.59; N 7.27 4.78 1.82; C 6.96 3.70 2.77; C 4.01 1.18 2.66; N 3.90 -0.04 1.86; C 3.72 -1.16 2.79"}}, {"copies": 4, "per_nm²": 4.1, "each_further_copy_eV": {"rev-vdW-DF2": 1.52, "r²SCAN+rVV10": 1.67, "optB88-vdW": 1.35, "RPBE": 3.05, "range": "1.70 eV, 90% of their mean size (0.32 eV without RPBE)", "signs": "agree"}, "mean_of_all_copies_eV": {"rev-vdW-DF2": 1.53, "r²SCAN+rVV10": 1.73, "optB88-vdW": 1.42, "RPBE": 2.9}, "in_rev-vdW-DF2": {"copies_by_their_bonds": {"N to 1 Ru and 1 Si": 4}, "bonds_to_the_slab_Å": {"N–Ru": "2.34", "N–Si": "1.87"}, "to_the_nearest_other_copy_Å": "3.75", "mean_bader_charge_e": -0.67, "work_function_eV": 2.95, "largest_move_of_a_slab_atom_Å": 0.45, "structure_Å": "C 3.58 7.55 2.59; N 4.68 8.18 1.84; C 5.57 8.81 2.81; C -0.85 8.46 2.59; N -1.08 7.22 1.84; C -1.37 6.17 2.81; C 5.92 3.68 2.59; N 5.69 2.44 1.84; C 5.40 1.38 2.81; C 2.19 4.02 2.81; N 1.29 3.39 1.84; C 0.20 2.77 2.59"}}, {"copies": 5, "per_nm²": 5.1, "each_further_copy_eV": {"rev-vdW-DF2": 2.64, "r²SCAN+rVV10": 3.05, "optB88-vdW": 2.13, "RPBE": 4.01, "range": "1.88 eV, 64% of their mean size (0.92 eV without RPBE)", "signs": "agree"}, "mean_of_all_copies_eV": {"rev-vdW-DF2": 1.75, "r²SCAN+rVV10": 1.99, "optB88-vdW": 1.56, "RPBE": 3.12}, "in_rev-vdW-DF2": {"copies_by_their_bonds": {"N to 1 Si": 3, "N to 1 Ru and 1 Si": 2}, "bonds_to_the_slab_Å": {"N–Ru": "2.31", "N–Si": "1.78 to 1.88"}, "to_the_nearest_other_copy_Å": "2.94 to 3.23", "mean_bader_charge_e": -0.7, "work_function_eV": 3.53, "largest_move_of_a_slab_atom_Å": 0.79, "structure_Å": "C 2.26 5.35 3.39; N 3.29 4.76 2.56; C 4.31 4.19 3.41; C 1.34 10.64 3.16; N 1.87 9.58 2.34; C 2.37 8.48 3.13; C 8.32 10.07 3.02; N 7.05 9.66 2.46; C 6.01 9.39 3.43; C -0.33 3.47 2.84; N -1.46 3.33 1.91; C -2.56 2.73 2.68; C 9.11 6.82 2.80; N 8.11 6.21 1.92; C 6.92 5.97 2.74"}}, {"copies": 6, "per_nm²": 6.2, "mean_of_all_copies_eV": {"rev-vdW-DF2": 2.14, "r²SCAN+rVV10": 2.35, "optB88-vdW": 1.96, "RPBE": 3.67}, "in_rev-vdW-DF2": {"copies_by_their_bonds": {"N to 1 Si": 4, "N to 1 Ru and 1 Si": 2}, "bonds_to_the_slab_Å": {"N–Ru": "2.23 to 2.26", "N–Si": "1.79 to 1.90"}, "to_the_nearest_other_copy_Å": "2.68 to 3.00", "mean_bader_charge_e": -0.7, "work_function_eV": 3.46, "largest_move_of_a_slab_atom_Å": 1.22, "structure_Å": "C 2.42 5.17 3.38; N 3.54 4.80 2.55; C 4.55 4.21 3.40; C 1.92 10.39 3.50; N 2.04 9.47 2.39; C 2.14 8.13 2.91; C 6.62 9.79 4.12; N 6.24 9.39 2.78; C 5.01 8.68 2.89; C 2.32 -0.54 2.78; N 1.91 0.57 1.94; C 2.45 1.81 2.50; C -0.26 3.24 2.80; N -1.42 3.23 1.92; C -2.49 2.57 2.67; C 9.38 6.24 3.00; N 8.23 6.07 2.11; C 7.06 5.98 2.98"}}, {"copies": 7, "per_nm²": 7.2, "mean_of_all_copies_eV": {"rev-vdW-DF2": 2.82, "r²SCAN+rVV10": 3.01, "optB88-vdW": 2.65, "RPBE": 4.45}, "in_rev-vdW-DF2": {"copies_by_their_bonds": {"N to 1 Si": 4, "C to 1 Ru; H to 1 Ru; N to 1 Si": 2, "N to 1 Ru and 1 Si": 1}, "bonds_to_the_slab_Å": {"C–Ru": "2.36 to 2.41", "H–Ru": "1.79 to 1.91", "N–Ru": "2.25", "N–Si": "1.81 to 1.85"}, "to_the_nearest_other_copy_Å": "2.70 to 2.97", "mean_bader_charge_e": -0.71, "work_function_eV": 3.33, "largest_move_of_a_slab_atom_Å": 1.36, "structure_Å": "C 2.23 6.66 2.90; N 3.27 6.45 1.91; C 4.54 6.89 2.48; C 8.02 5.59 3.83; N 9.02 5.26 2.83; C 10.08 4.55 3.50; C 0.26 -1.41 2.67; N -0.13 -0.05 2.37; C -0.02 0.68 3.63; C 6.83 -0.08 3.65; N 5.92 0.50 2.66; C 5.24 1.57 3.33; C 0.08 8.01 3.84; N -0.04 8.29 2.42; C -0.52 9.61 2.24; C 8.20 2.39 2.41; N 7.41 3.04 1.40; C 6.55 4.09 1.85; C 2.34 2.88 3.25; N 3.25 3.89 2.78; C 3.99 4.31 3.96"}}, {"copies": 8, "per_nm²": 8.2, "mean_of_all_copies_eV": {"rev-vdW-DF2": 4.2, "r²SCAN+rVV10": 4.46, "optB88-vdW": 4.18, "RPBE": 5.98}, "in_rev-vdW-DF2": {"copies_by_their_bonds": {"N to 1 Ru": 8}, "bonds_to_the_slab_Å": {"N–Ru": "2.19"}, "to_the_nearest_other_copy_Å": "2.76", "mean_bader_charge_e": -0.31, "work_function_eV": 3.46, "largest_move_of_a_slab_atom_Å": 0.16, "structure_Å": "C -4.23 7.62 2.40; N -2.89 7.26 2.16; C -2.22 7.42 3.44; C -0.85 5.22 2.40; N 0.49 4.87 2.16; C 1.17 5.03 3.44; C 0.84 0.44 2.39; N 2.18 0.08 2.16; C 2.86 0.24 3.43; C 2.54 2.83 2.40; N 3.88 2.47 2.16; C 4.55 2.64 3.44; C 0.84 7.62 2.39; N 2.18 7.26 2.16; C 2.86 7.42 3.43; C 5.92 0.44 2.40; N 7.26 0.08 2.16; C 7.94 0.24 3.44; C 4.23 5.22 2.39; N 5.56 4.86 2.16; C 6.24 5.03 3.43; C -2.54 2.83 2.39; N -1.21 2.47 2.16; C -0.52 2.63 3.43"}}], "denser_layers": "The search stopped once further copies bound over 3.5 eV more weakly than a lone one on PET-MAD. Beyond 6 in the cell further copies bind over 3.5 eV more weakly than a lone one in rev-vdW-DF2, so those rows are forced packings. A real layer may saturate well before that, or take up more by rebuilding the face further.", "lower_structures": ["In rev-vdW-DF2, with 8 in the cell, a start in which two copies came within bonding distance ended 15.67 eV a cell lower, so that layer is at best metastable."], "whether_the_methods_agree_on_further_copies": {"margin_eV": 0.05, "on_each_member's_sign": {"agree": 5, "disagree": 0}, "on_each_pair's_order": {"agree": 7, "disagree": 0, "too_close_to_tell": 3}}, "doubts": ["Some of these results are doubtful; see the notes after them."], "notes_on_the_results": {"doubts": ["With 6, 7 in the cell, atoms of the slab move by up to 1.4 Å, which the listed structures don't show. So those energies include a lifting of atoms or a rebuilding of the face, which wasn't searched for itself. They can lie several eV a cell above the lowest, so no further copy's energy is listed between such a row and the next."]}, "run_times": ["a search for a fragment's layers with the learned potential PET-MAD (136 atoms): 4,438 s on 16 vCPUs (AMD EPYC).", "anneals by molecular dynamics, and relaxations with a learned potential, and not DFT, 8 runs (73 to 136 atoms): 33 to 121 s each on one shared H100.", "relaxations with a learned potential, and not DFT, 8 runs (73 to 136 atoms): 1 to 3 s each on one shared H100.", "rev-vdW-DF2 relaxation of a slab in our DFT code, 36 runs (64 to 136 atoms): 22 to 693 s each on 16 vCPUs (AMD EPYC, Intel Xeon).", "rev-vdW-DF2 single point on a slab in our DFT code, with a search for lower electronic states, 10 runs (64 to 136 atoms): 13 to 633 s each on 16 vCPUs (AMD EPYC, Intel Xeon).", "r²SCAN+rVV10 single point on a slab in our DFT code, with a search for lower electronic states, 9 runs (64 to 136 atoms): 79 to 179 s each on 16 vCPUs (AMD EPYC, Intel Xeon).", "optB88-vdW single point on a slab in our DFT code, with a search for lower electronic states, 9 runs (64 to 136 atoms): 22 to 72 s each on 16 vCPUs (AMD EPYC, Intel Xeon).", "RPBE single point on a slab in our DFT code, with a search for lower electronic states, 9 runs (64 to 136 atoms): 19 to 68 s each on 16 vCPUs (AMD EPYC, Intel Xeon)."]}